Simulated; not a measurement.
{"property": "core-level binding energies and their shifts (XPS)", "surface": "AlN(0001), with OH on three in four of the top Al atoms and H₂O on the rest", "species": "ZrCl4 (zirconium tetrachloride), adsorbed whole. Its Zr is bonded to 3 O of the surface. It accepts 5 hydrogen bonds. Within the slab 1 O–H bond opened and 1 O–H bond formed.", "structure_from": "r²SCAN+rVV10 in our DFT code relaxed it, after a search with a learned potential. It's the lowest structure found in which the adsorbate stays whole, and its reactions, which may lead lower, weren't searched for. In that functional it lies at -2.20 eV from the clean slab and the free adsorbate.", "series": ["Core levels after adsorption of the compounds MCl4 on AlN(0001), with OH on three in four of the top Al atoms and H₂O on the rest, changing the central atom M", "Core levels after adsorption of ZrCl4 on hydroxylated (0001) faces of semiconductors, changing the compound", "Core levels after adsorption of ZrCl4 on AlN(0001), changing how the surface is ended"], "slab": "The slab was cut from the bulk crystal, with 4 bilayers, and H on three in four of the back's N atoms, which fills its bands. The lowest 2 bilayers and those H are held. The top's arrangement is the lowest in DFT of several that annealing with the learned potential PET-MAD-S proposed. Here its cell has 48 N, 48 Al, 24 H, 12 O, Zr and 4 Cl in all, on 1.00 nm², which makes 1.00 of the added species per nm². The slab is undoped, so the field of the crystal's spontaneous polarisation isn't screened by carriers. Its lowest empty level lies at its back, which narrows its gap and can take an adsorbate's electron. The clean face is metastable, as a rearranged form of a slab of 132 atoms lies about 2.1 eV lower in r²SCAN+rVV10.", "definition": "A binding energy is the energy that takes one electron out of that atom's core shell, with the other electrons relaxed and the nuclei held, as in the main line of an X-ray photoelectron spectrum (XPS). It counts from the clean face's vacuum level, with the substrate's own lines held where they are on the clean face, as spectra are aligned in practice. A measured spectrum counts from the sample's Fermi level, and so lies several eV lower, so it's the distances between the lines here, the substrate's included, that compare with one. A shift is this line less the other, so that a positive one is a higher binding energy. Its initial-state part is the change in the depth of the shell's Kohn–Sham level without a hole, and its final-state part is the rest, which is negative where the hole is better screened. Satellites, multiplets and vibrations are left out.", "method": "Plane-wave PAW DFT in VASP 6.6.1, in r²SCAN, HSE06 and PBEsol, all on that one structure, with a cutoff of 450 eV, real-space projectors, Gaussian smearing of 0.05 eV, the Γ point, and the Coulomb kernel cut off across the vacuum. The PAW files are N_GW, Al_GW, H, O, Zr_sv and Cl_GW. Each energy is the difference of two self-consistent total energies, with and without the hole (ΔSCF). The hole is spherical and has no spin, and the rest of the core is frozen. The runs have no spin. The electron leaves the slab. Our own classical correction turns the thin slab, with a hole in every cell, into a thick solid with one hole. It treats the hole as a charge in a layered dielectric (after Komsa and Pasquarello, Phys. Rev. Lett. 110, 095505, 2013), whose permittivity is the slab's own answer to a field in r²SCAN. With a hole the bands' fillings are held, with few or no empty bands, so VASP's warnings of too few bands and of their order are expected. The energy is minimised until a step gains under 3 meV, or for at most 16 steps (twice, if those still gain over 30), in PBEsol from the ground state's orbitals, and then in each other functional from the last one's. That aims at the state which grows out of the ground state, though where the hole pulls an empty level down, electrons can drift into it. Charges are Bader's, from critic2, and count the hole's own. They're only a rough guide to a shift, since a hole makes its atom's basin swell, and the border between two atoms of one element moves easily. So a species' gain of Bader electrons overstates what the hole draws from the slab, most of all where its atom is bonded to the surface. A bond here is a distance within about 0.4 Å of the sum of two covalent radii.", "scale": "The calculation gives only differences, so each functional is made to match one measured line of each element, which no shift depends on: Zr 3d5/2 at 178.8 eV from the Fermi level in zirconium (as given by the X-Ray Data Booklet), with HSE06 made to match r²SCAN on ZrCl4 gas instead; Cl 2p3/2 at 207.39 eV in HCl gas (as given by Beach, 1985); O 1s at 539.9 eV in H2O gas (as given by Ozaki et al., 2016); Al 2p3/2 at 72.7 eV from the Fermi level in aluminium (as given by Preobrajenski et al., 2021), with HSE06 made to match r²SCAN on AlCl3 gas instead; N 1s at 405.52 eV in NH3 gas (as given by Jana and Herbert, 2023). ", "known_errors": "Our lab check was on OH, water and small molecules on oxides, half of them on TiO₂. r²SCAN missed 14 measured shifts between two lines of one element in one sample by 0.30 eV on average, or 11% of their mean size (HSE06 by 0.31 eV and PBEsol by 0.29 eV), and by 1.1 at most, and had the right sign in 14 of the 14 of 0.2 eV or more. It missed 4 distances between lines of unlike elements by 0.34 eV on average, or 0.16% (HSE06 by 0.26 eV and PBEsol by 0.53 eV), and by 0.5 at most. That met our own marks. It had no case like this one, with such a species on this sort of substrate, so these values' errors may be larger. A transition metal's own line in a compound is less sure: r²SCAN missed 6 measured shifts of Ti, Cr, Fe and Co between gases by 0.45 eV on average, or 18% (HSE06 by 0.30 eV). The scale of Zr and Al is set in a metallic crystal, and carries over to other materials less well. On such scales r²SCAN's binding energies of gases were off from measurements by -0.1 to +0.1 eV for Sn, -1.2 to -0.3 eV for Ti, -1.1 to -0.3 eV for Cr, +0.3 to +0.4 eV for Fe and +0.2 to +0.9 eV for Co (at most 0.3%), and no other element was tested. A distance between such a line and another element's has that error too, and shifts between like compounds should be surer. On the molecules by which we chose the PAW files, r²SCAN's shifts differed on average from those of all-electron PySCF, whose whole core relaxes, by 0.05 eV for Zr (2%; 4 molecules; 0.05 eV in the final-state part alone), 0.09 eV for Cl (3%; 7 molecules; 0.03 eV in the final-state part alone), 0.03 eV for O (2%; 8 molecules; 0.05 eV in the final-state part alone), 0.15 eV for Al (6%; 6 molecules; 0.09 eV in the final-state part alone) and 0.04 eV for N (1%; 8 molecules; 0.02 eV in the final-state part alone). In tests on a few insulators and semiconductors, a line moved by 0.03 eV on average and 0.16 at most with the holes twice as far apart, at the same coverage (21 holes, in PBEsol); by 0.03 eV on average and 0.10 at most with a thicker slab (9 holes, in PBEsol); by 0.01 eV on average and 0.08 at most with a finer k-mesh (15 holes, in PBEsol); by 0.03 eV on average and 0.13 at most with a cutoff of 600 eV and exact projectors (9 holes, in r²SCAN). Between our thin slabs of one compound, the distance of the substrate's own lines from each other varies by up to about 0.4 eV (0.7 in SrTiO₃). No shift of a surface species from a free molecule was checked against measurements, and such a one also has the error of the face's vacuum level. The lines are for this coverage, and include the field of the species in the other cells. In three PBEsol tests outside metals, a quarter of the coverage moved a line by 0.14 to 0.37 eV, or 14 to 27% of the species' change to the vacuum level. A line also depends on its structure: bonds 0.02 Å shorter moved one molecule's Hf 4f by 0.22 eV.", "doubts_on_the_structure": ["It counts as whole, but has 1 Zr–Cl bond stretched by over 18%, and so has gone part of the way to a reaction."], "substrate": {"about": "Its own lines are of a hole on one atom near the clean slab's middle, which is only 5 Å under its outermost atoms, moved by their initial-state shifts to the mean of that element's atoms there.", "doubt": "This polar slab has a field of its own, which tilted the inner levels by about 0.38 eV a bilayer in a PBEsol test of one ending. That lowers the top's lines against the substrate's own by roughly 0.55 eV, which isn't taken out, and can be most of a shift.", "binding_energy_eV": {"Al 2p3/2": {"r²SCAN": 78.52, "HSE06": 78.49, "PBEsol": 78.33}, "N 1s": {"r²SCAN": 401.79, "HSE06": 401.89, "PBEsol": 401.9}}, "standard_deviation_of_those_atoms'_levels_in_r²SCAN_eV": {"Al": 0.2, "N": 0.04}, "electronic_permittivity_in_the_slab's_middle_in_r²SCAN": 4.3, "change_of_the_vacuum_level_from_the_clean_face's_in_r²SCAN_eV": 1.81}, "lines": [{"line": "Zr 3d5/2", "atom": "Zr1", "which_is": "Zr in ZrCl4, bonded to 4 Cl, and to 3 O of the surface", "atoms_like_it_with_itself": 1, "bond_lengths_ang": {"Cl": [2.44, 2.47, 2.5, 2.74], "surface O": [2.15, 2.26, 2.31]}, "height_over_the_clean_face's_outermost_heavy_atom_ang": 1.5, "binding_energy_eV": {"r²SCAN": 187.17, "HSE06": 187.18, "PBEsol": 186.71}, "shifts": [{"from": "free ZrCl4's Zr bonded to 4 Cl", "eV": {"r²SCAN": -2.18, "HSE06": -2.17, "PBEsol": -2.24}, "initial-state_part_in_r²SCAN_eV": -1.05, "final-state_part_in_r²SCAN_eV": -1.13}], "in_r²SCAN": {"bader_charge_without_and_with_the_hole_e": [2.54, 2.49], "species'_gain_of_bader_electrons_with_the_hole": 0.35, "correction_for_the_hole's_images_already_included_eV": 3.68}}, {"line": "Cl 2p3/2", "atom": "Cl2", "which_is": "Cl in ZrCl4, bonded to Zr", "atoms_like_it_with_itself": 4, "bond_lengths_ang": {"Zr": [2.44]}, "hydrogen_bonds": ["accepted from O, 2.54 Å from the H"], "height_over_the_clean_face's_outermost_heavy_atom_ang": 2.6, "binding_energy_eV": {"r²SCAN": 202.72, "HSE06": 202.72, "PBEsol": 202.79}, "shifts": [{"from": "free ZrCl4's Cl bonded to Zr", "eV": {"r²SCAN": -3.27, "HSE06": -3.3, "PBEsol": -3.22}, "initial-state_part_in_r²SCAN_eV": -2.23, "final-state_part_in_r²SCAN_eV": -1.04}], "in_r²SCAN": {"bader_charge_without_and_with_the_hole_e": [-0.64, 0.06], "species'_gain_of_bader_electrons_with_the_hole": 0.17, "range_of_the_like_atoms'_initial-state_shifts_from_this_one_eV": [-0.33, 0.05], "correction_for_the_hole's_images_already_included_eV": 3.76}}, {"line": "O 1s", "atom": "O3", "which_is": "surface O bonded to H and Al, and to Zr of the species", "atoms_like_it_with_itself": 3, "bond_lengths_ang": {"H": [0.98], "Al": [1.78], "species Zr": [2.26]}, "hydrogen_bonds": ["donated to O, 2.03 Å from the H"], "height_over_the_clean_face's_outermost_heavy_atom_ang": 0.0, "binding_energy_eV": {"r²SCAN": 536.49, "HSE06": 536.47, "PBEsol": 536.41}, "in_r²SCAN": {"bader_charge_without_and_with_the_hole_e": [-1.46, -0.89], "range_of_the_like_atoms'_initial-state_shifts_from_this_one_eV": [-0.1, 0.16], "correction_for_the_hole's_images_already_included_eV": 3.45}}, {"line": "O 1s", "atom": "O4", "which_is": "surface O bonded to 2 H and Al", "atoms_like_it_with_itself": 1, "bond_lengths_ang": {"H": [0.99, 1.03], "Al": [1.83]}, "hydrogen_bonds": ["donated to O, 1.53 Å from the H", "donated to Cl, 2.07 Å from the H"], "height_over_the_clean_face's_outermost_heavy_atom_ang": 0.0, "binding_energy_eV": {"r²SCAN": 538.1, "HSE06": 538.08, "PBEsol": 537.93}, "in_r²SCAN": {"bader_charge_without_and_with_the_hole_e": [-1.45, -0.89], "correction_for_the_hole's_images_already_included_eV": 3.43}}], "agreement_of_the_functionals": {"shifts_whose_sign_they_agree_on": 2, "shifts_whose_sign_they_disagree_on": 0, "their_mean_span": "0.08 eV, or 3% of the shifts' mean size"}, "clean_face's_top_atoms'_binding_energies_in_r²SCAN_eV": ["O bonded to H and Al, 0.0 Å deep: 536.32", "O bonded to 2 H and Al, 0.0 Å deep: 538.47"], "structure": {"about": "In Å, with z along the outward normal. The atoms with lines are numbered, and the rest of the species and the slab's nearest atoms follow.", "cell_ang": [[10.752, 0.0, 0.0], [-5.376, 9.311, 0.0], [0.0, 0.0, 24.0]], "atoms": ["Zr1 0.00 0.00 0.00", "Cl2 1.88 -1.09 1.11", "O3 1.66 0.17 -1.52", "O4 -3.61 -0.09 -1.53", "Cl -1.08 -2.38 0.84", "Cl -2.13 0.73 1.01", "Cl 0.92 2.14 0.91", "H 2.47 -0.19 -1.10", "H -3.09 0.34 -0.79", "H -3.66 -1.10 -1.34", "Al 1.81 0.17 -3.29", "Al -3.55 0.16 -3.34", "H -1.09 -1.91 -1.02", "H 1.71 2.87 -0.74", "O -0.81 -1.17 -1.61", "O -0.79 1.55 -1.53", "H -0.80 -4.06 -0.84", "H 1.88 -2.78 -0.79", "O -3.69 -2.62 -1.52", "H 4.74 0.99 -1.05", "H -0.87 2.41 -1.08", "H -3.14 -3.05 -0.86", "N -4.48 -1.38 -3.88", "O 4.22 -1.13 -1.53", "N 0.92 1.73 -3.88", "N 0.95 -1.39 -3.90", "O 2.10 3.36 -1.52", "N -1.77 0.18 -3.92", "N 3.60 0.19 -3.88", "H 6.02 2.74 -1.31", "O 4.74 1.83 -1.53"]}, "run_times": ["the ground state of a slab in VASP, in PBEsol and then r²SCAN and then HSE06, with its answer to a field (137 atoms): 1,000 s on 16 vCPUs (Intel Xeon).", "a core hole of a slab in VASP, in PBEsol and then r²SCAN and then HSE06, 4 runs (137 atoms): 427 to 570 s each on 16 vCPUs (AMD EPYC, Intel Xeon)."]}